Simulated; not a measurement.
{"formula": "GaNbO4", "space_group": "C2/m", "property": "point defect", "of": {"defect": "Mg on Ga's site"}, "method": {"name": "r²SCAN supercell at one k-point, searched from several starting structures in PBEsol, relaxed in VASP, given its energies by single points in our DFT code, corrected for its size, and set against HSE06's band edges", "program": "VASP 6.6.1 for the supercells' structures, with our DFT code for their energies, our DFT code for the band edges and the permittivity, and pydefect 0.10.1 for the correction", "known_error": "Twenty-four acceptors' levels were 0.26 eV from measured ones on average, and mostly too deep, and localised holes were up to 0.8 eV too deep; formation energies were 0.5 eV off for Schottky and Frenkel pairs, nearly all in halides, and a like calculation of neutral oxygen vacancies was 0.8 eV off. All those tests but the oxygen vacancies' had VASP's energies for the supercells, and not our DFT code's. The cells weren't relaxed again in our DFT code, which would usually change the energies only slightly. A capture's relaxation and emission peak are more sensitive to that."}, "notes": ["Charges from +3 to −1 were calculated, in a supercell of 72 atoms whose images lie 9.5 Å apart. There, at one mean-value k-point, away from Γ, VASP relaxed 13 defect structures with PBEsol, and then, with r²SCAN, the best at each charge that the defect held. A relaxation stops, often at its first step in the second functional, once it is predicted to gain under 4 meV more in the first or 8 meV in the second, and that gain is counted. One that runs out of steps may have up to 50 meV left. The size correction (after Kumagai and Oba) uses a static permittivity of 11.7 to 18.9 by axis.", "Its structure at a charge of +1 isn't described here, and may differ by bonds that are broken or made. Only the nearest neighbours are listed, so longer bonds may be left out. In such a compound of Nb, HSE06's gap may be too wide as well as too narrow, and the levels' depths err with it. The edges' error also passes into the formation energies of charged states, and of those with a shallow or localised carrier.", "The remaining notes are on the crystal's structure and ground state.", "In a wide-gap oxide of Ti, V, Nb, Ta, Mo or W, the gap in r²SCAN is typically 0 to 15% below the measured edge of absorption, by our tests."], "caution": "Some of these results are doubtful; see the notes after them.", "structure": {"cell": {"a": 12.491, "b": 3.795, "c": 6.622, "beta": 107.9}, "sites": [["Ga", "4i", 0.1976, 0, 0.316], ["Nb", "4i", 0.1035, 0, 0.7323], ["O", "4i", 0.0543, 0, 0.3649], ["O", "4i", 0.1379, 0, 0.0162], ["O", "4i", 0.259, 0, 0.6454], ["O", "4i", 0.3621, 0, 0.2979]], "relaxed_in": "r²SCAN", "starting_structure": "a measured one from the Crystallography Open Database"}, "values": {"host_band_gap_eV": 5.12, "stable_charges": null, "transition_levels": [{"charges": "+2/+1", "above_valence_band_eV": null, "below_conduction_band_eV": null}, {"charges": "+1/0", "above_valence_band_eV": null, "below_conduction_band_eV": null}, {"charges": "0/-1", "above_valence_band_eV": null, "below_conduction_band_eV": null}], "formation_energy_with_fermi_level_at_valence_band_top_eV": {"+2": null, "+1": null, "0": 2.44, "-1": 3.33}, "formation_energy_with_fermi_level_in_mid_gap_eV": 0.77, "growth_for_these_energies": {"favours_the_defect": "most", "chemical_potentials_from_elements_at_0_K_eV": {"Mg": -5.48, "Ga": -3.57}, "in_equilibrium_with": ["O₂ gas at 1000 K and 1 bar", "solid Ga₂O₃ from the Materials Project", "solid MgNb₂O₆ from the Materials Project"]}, "unpaired_electrons": {"+2": null, "+1": 0, "0": 1, "-1": 0}, "capture_of_a_carrier": {"charge_before": 0, "captures": "electron", "zero_phonon_line_eV": 4.23, "relaxation_energy_eV": 1.23, "mean_phonon_energy_meV": 69, "huang_rhys_factor": 17.9, "classical_barrier_to_nonradiative_capture_eV": 1.82, "emission_peak_if_radiative_eV": 3.0, "emission_width_at_300_K_eV": 0.74}}, "ground_state": {"method": "r²SCAN", "program": "our DFT code", "energy_above_hull_meV_per_atom": 0, "magnetic_order": "none"}, "notes_on_the_results": {"notes": ["Aligned by the mean electrostatic potential, HSE06's valence-band top lies 0.73 eV below r²SCAN's, and its conduction-band bottom 0.39 eV above r²SCAN's, whose gap is 4.00 eV with the supercell's settings. Unless it is said below, a deep level stays put while those edges move, so its depth changes by that edge's shift.", "The formation energies and levels are from single points in our DFT code with r²SCAN, at the same k-point, on the structures that VASP relaxed: the perfect cell's and the defect's at charges of +2, +1 and −1, and also as the trapped hole distorts it. The elements' energies are our DFT code's too, as the chemical potentials are. The structures, the spins, the orbitals that decide which states count and the relaxation that follows a capture are VASP's. So are r²SCAN's own gap and band edges above, and the energy by which the perfect crystal traps a carrier, which therefore compares only roughly with the energies here.", "At the level (0/−1) the hole is localised on a single O (one with 1 Mg and 1 Nb neighbours). Its energy is taken from the orbital that it empties, in the distorted cell with that orbital filled, since r²SCAN would spread it out, and moves with the valence-band top from r²SCAN to HSE06.", "At a charge of −1, it has 6 O at 1.94 to 2.14 Å, where Ga had 6 O at 1.89 to 2.10 Å. At a charge of +2, with one unpaired electron and 89% of the atoms' spin on two O, it has 6 O at 1.95 to 2.09 Å, where Ga had 6 O at 1.89 to 2.10 Å, and lies 0.3 Å off the site, and 2 O atoms have moved 0.7 to 0.9 Å off their sites. At a charge of 0 the defect has the localised hole. 65% of its orbital is on one O, with 19% in all on two more O nearby. The first O's bond to Nb, of 1.77 Å, lengthens by 0.15 Å, and its bond to Mg, of 1.94 Å, lengthens by 0.05 Å.", "At a charge of 0 the defect can capture an electron from the conduction-band bottom, which frees 4.23 eV. The atoms then move, by 2.1 amu^½ Å in mass-weighted distance, and give 1.23 eV to phonons, so the emission peaks at 3.00 eV. Of that relaxation, 0.32 eV is the correction for the cell's size, mostly for the ions' polarisation beyond it. The motion and its forces are only those within the cell. By the forces that set off that motion, the phonons' mean energy is 69 meV, and so the Huang–Rhys factor is 18. That makes the band 0.69 eV wide at half its height in the cold, and 0.74 eV at 300 K. The two states' parabolas cross 1.8 eV up, which is the classical barrier to capture without light. Any error in HSE06's gap passes into these energies. Stiff modes rule the phonons' mean energy, so the Huang–Rhys factor is a lower bound. The electron is taken from its band's edge, though by this method it first traps itself in this crystal, by 0.35 eV, which would lower the zero-phonon line by as much. In our tests in GaN, this method's emission peaks were 0.15 to 0.9 eV too low.", "The closed shell at a charge of +1 came out unstable beside a stable open one, from whose structure it wasn't started. So a lower form or spin of it may have been missed, and its energy and levels aren't settled. By this method a hole also traps itself in the perfect crystal, by 0.57 eV, so no more than the rest of its depth binds it to the defect.", "These numbers aren't settled, and are only for information. With the Fermi level at the valence-band top, the formation energy came out at 2.03 eV at a charge of +1.", "O₂ is taken as no richer than at 1000 K and 1 bar, and all else is at 0 K. With the Fermi level less than 1.79 eV below the conduction-band bottom its energy is below zero, so it would form until it had pushed the Fermi level back.", "With two or more holes, this defect may have a lower structure than the search found, since two O atoms can then bond, and not every pair was tried. So the values that this is likeliest to change aren't given, and the others are for the structures that were found.", "The remaining notes are on the crystal's structure and ground state.", "The crystal's relaxation began in space group C2 with 12 atoms in the primitive cell, and ended within 0.03 Å of the higher symmetry of space group C2/m."]}, "run_times": {"this_property": ["Our DFT code, r²SCAN single point, 6 runs: from 6 s (12 atoms, 72 k-points) to 2.5 min (72 atoms, 1 k-point, spin-polarised, charged cell) on 4 vCPUs, summing to 6.5 min.", "Our DFT code, HSE06 single point with band energies (12 atoms, 36 k-points, bands at 6 k-points): 44 s on 16 vCPUs (AMD EPYC).", "Our DFT code, r²SCAN single point with band energies, 2 runs (12 atoms, 135 k-points): 9 s (bands at 4 k-points) and 37 s (bands at 16 k-points) on 4 vCPUs.", "Our DFT code, r²SCAN DFPT Γ-point phonons, permittivity and Born charges with their ground state (12 atoms, 72 k-points, further k-points of its own for the field's response): 23 s on 16 vCPUs (AMD EPYC).", "pydefect, finite-size charge corrections, 22 runs: 1 to 3 s each on 4 vCPUs (AMD EPYC), summing to 55 s.", "Its runs, timed or not, include those on the perfect crystal, and any on an element, but not those behind its hull of competing phases."]}}